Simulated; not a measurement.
{"formula": "CuHg2AlTe4", "space_group": "Pmn2_1", "property": "point defect", "of": {"defect": "N on Te's site", "site": ["Te", "2a", 0, 0.1446, 0.6475]}, "method": {"name": "HSE06 supercell at one k-point, with the atoms held where r²SCAN+rVV10 left them after a search in PBEsol, and corrected for its size", "program": "VASP 6.6.1, with our DFT code for the band gap and the permittivities, and pydefect 0.10.1 for the correction"}, "notes": ["Only the nearest neighbours are listed, so longer bonds may be left out.", "A shallow level's depth isn't the hybrid's own, since the model takes its mass and permittivity from the study in r²SCAN.", "The remaining notes are on the crystal's structure and ground state.", "The ground state's two gaps alone don't show whether spin–orbit coupling has inverted the bands.", "r²SCAN+rVV10 puts Cu's and Ag's filled d levels too high, so such a compound's gap is typically 0.6 to 1.1 eV too narrow, and can close.", "With spin–orbit coupling a gap in r²SCAN+rVV10 is usually too narrow, unless the bands are inverted, so it needn't be nearer the real one than the gap without."], "caution": "Some of these results are doubtful; see the notes after them.", "values": {"host_band_gap_eV": 1.01, "stable_charges": [0, -1], "transition_levels": [{"charges": "0/-1", "above_valence_band_eV": 0.03, "below_conduction_band_eV": 0.98, "kind": "shallow acceptor"}]}, "structure": {"cell": {"a": 8.758, "b": 7.67, "c": 7.291}, "sites": [["Cu", "2a", 0, 0.1577, 0], ["Hg", "4b", 0.2475, 0.3282, 0.4918], ["Al", "2a", 0, 0.8324, 0.4999], ["Te", "2a", 0, 0.1446, 0.6475], ["Te", "2a", 0, 0.8524, 0.1398], ["Te", "4b", 0.244, 0.3191, 0.1053]], "relaxed_in": "r²SCAN+rVV10", "starting_structure": "a calculated one from the Alexandria database"}, "ground_state": {"method": "r²SCAN+rVV10", "program": "our DFT code", "energy_above_hull_meV_per_atom": 7, "magnetic_order": "none"}, "notes_on_the_results": {"notes": ["Charges from +1 to −1 were calculated, in a supercell of 48 atoms whose images lie 10.6 Å apart. There, at one mean-value k-point, away from Γ, VASP relaxed twelve defect structures with PBEsol, and then, with r²SCAN+rVV10, the best at each charge that the defect held. A relaxation stops, often at its first step in the second functional, once it is predicted to gain under 4 meV more in the first or 8 meV in the second, and that gain is counted. One that runs out of steps may have up to 50 meV left. The size correction (after Kumagai and Oba) uses a static permittivity of 13.6 to 15.5 by axis, from our DFT code's perturbation theory with r²SCAN. That functional gives this crystal a direct gap of only 0.54 eV, so the permittivity is a rough one, from a coarse k-mesh that avoids the points of high symmetry. Of three sites it is on the one that is lowest at a charge of −1, by 0.01 and 0.15 eV in PBEsol. Its other charges were started only there, and on another site its levels may differ.", "VASP then ran HSE06 on two of the defect's structures and on the perfect cell, with the atoms held. Those are the states that were stable in r²SCAN or might become so, and the hybrid hasn't tested any other charge. The valence-band top is the perfect cell's highest level, moved by r²SCAN's step from its k-point to the true top, and the gap of 1.0 eV is HSE06's by our DFT code. These values leave out spin–orbit coupling, which narrows the ground state's gap by 0.19 eV.", "As the Fermi level rises through the gap, the defect's charge goes from 0 to −1. (0/−1) is shallow: no deeper state of its hole was found, and a hydrogen-like model with a calculated band mass of 0.52 free-electron masses binds it by roughly 0.033 eV. No positive state was found to be stable in the gap.", "Counting from the valence-band top, the study from r²SCAN+rVV10's energies, in the same gap, has (0/−1) shallow, about 0.033 eV from the valence-band top by a hydrogen-like model.", "At a charge of −1, it has 1 Al at 1.83 Å, 1 Cu at 1.94 Å and 2 Hg at 2.25 Å, where Te had 1 Cu at 2.57 Å, 1 Al at 2.62 Å and 2 Hg at 2.82 Å, and lies 0.3 Å off the site, and one Cu atom has moved 0.8 Å towards the defect's site.", "In HSE06 some of the charge is in a band at a charge of 0, so that state is left out.", "These further numbers aren't settled. A state at a charge of 0 isn't counted, since some of the charge is in a band. If it is counted, then by HSE06's own states, at 0 and −1, (0/−1) lies 0.02 eV inside the valence band. The energy of so spread a hole depends on the cell. At its one k-point, the perfect crystal's highest filled level lies 0.17 eV below the valence-band top, and the hole gains up to 0.09 eV by exchange with itself."], "on_the_method": {"known_error": "Only two deep acceptors' levels were checked, which were 0.06 and 0.13 eV deeper than measured."}}, "run_times": {"this_property": ["Our DFT code, r²SCAN single point, 2 runs (16 atoms): 10 s (24 k-points) and 51 s (96 k-points) on 4 vCPUs.", "Our DFT code, r²SCAN single point with band energies, 2 runs (16 atoms): 12 s (54 k-points, bands at 4 k-points) and 19 s (48 k-points, bands at 74 k-points) on 16 vCPUs (Intel Xeon).", "Our DFT code, r²SCAN single point with band energies (16 atoms, 48 k-points, bands at 4 k-points): 52 s on 4 vCPUs (Intel Xeon Platinum 8488C).", "Our DFT code, HSE06 single point with band energies (16 atoms, 36 k-points, bands at 1 k-point): 3.7 min on 32 vCPUs (Intel Xeon).", "Our DFT code, HSE06 single point (16 atoms, 36 k-points): 1.9 min on 32 vCPUs (Intel Xeon).", "Our DFT code, r²SCAN DFPT permittivity and Born charges with their ground state (16 atoms, 3×3×3 k-mesh): 8.8 min on 16 vCPUs (AMD EPYC).", "Our DFT code, r²SCAN DFPT Γ-point phonons with their ground state (16 atoms, 3×3×3 k-mesh): 1.7 h on 16 vCPUs (AMD EPYC).", "pydefect, finite-size charge corrections, 12 runs: 2 to 4 s each on 4 vCPUs, summing to 34 s.", "Its runs, timed or not, include those on the perfect crystal, and the semilocal search for the defect's structures."]}}